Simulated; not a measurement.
{"formula": "WB", "space_group": "I4_1/amd", "property": "orbital make-up of the electronic states", "method": {"name": "r²SCAN, with Löwdin's projections of the states", "program": "our DFT code", "known_error": "In our tests on 61 crystals, our DFT code and VASP agreed within 0.05 eV on a centre and 1 point on a share nine times in ten, but another choice of orbitals often changes a share by 10 to 60% of itself, and typically moves a centre by 0.1 eV, or by 0.3 for an early metal's d and 0.7 for a metal's p."}, "notes": ["Our DFT code projects the states on free atoms' orbitals, made orthogonal by Löwdin's method, and our own script averages over energy, so counts and shares are approximate.", "A shell's centre is the mean energy of the middle 80% of its filled states, over all its element's atoms, and its marks are the means around their 10% and 90% points. Its count includes its share of the bonds, so a formally empty shell has one too.", "Energies are from the Fermi level, and states are counted down to −17 eV. A shell may have gaps between its marks, so its centre is a mean and needn't be a level. Weight in a distant band can pull a mark far out, and the centre too.", "Densities of states are of both spins, and are converged to about 5%, except beside narrow peaks and in dips. Those at the Fermi level are averaged over about 0.1 eV, so beside a steep edge they take in its tail.", "The rest of the states lies in shells that aren't named, such as most elements' outer s, or in no orbital, as between the atoms. Most metals' empty p shells aren't projected on, so their neighbours' counts and shares take in part of that weight.", "These states are calculated without spin–orbit coupling, which would split W 5d."], "values": {"filled_shells": {"W 5d": {"electrons_per_atom": 4.9, "centre_eV": -4.41, "lower_mark_eV": -8.7, "upper_mark_eV": -1.0}, "B 2p": {"electrons_per_atom": 2.5, "centre_eV": -6.23, "lower_mark_eV": -10.5, "upper_mark_eV": -3.2}}, "states_at_the_fermi_level_per_eV_per_atom": 0.28, "mean_states_per_eV_per_atom_in_ranges_from_the_fermi_level": {"−1.5 to 0 eV": 0.29, "−0.3 to 0 eV": 0.27, "0 to 0.3 eV": 0.29, "0 to 1.5 eV": 0.43}, "shares_at_the_fermi_level_percent": {"W 5d": 84, "B 2p": 12, "the rest": 4}, "states_at_the_fermi_level_per_eV_per_atom_of_its_element": {"W 5d": 0.47, "B 2p": 0.07}}, "structure": {"origin_choice": 2, "cell": {"a": 3.129, "c": 16.891}, "sites": [["W", "8e", 0, 0.25, 0.0719], ["B", "8e", 0, 0.25, 0.2188]], "relaxed_in": "r²SCAN", "starting_structure": "a measured one from the Crystallography Open Database"}, "ground_state": {"method": "r²SCAN", "program": "our DFT code", "energy_above_hull_meV_per_atom": 0, "magnetic_order": "none"}, "notes_on_the_results": {"notes": ["Within 1.5 eV of the Fermi level the density of states, per eV and atom and averaged over about 0.1 eV, is highest (0.60) at the upper end of that range. Within 1.5 eV of the Fermi level it is lowest (0.27) at −0.25 eV."]}, "run_times": {"this_property": ["Our DFT code, r²SCAN single point with density of states (8 atoms, 12×12×12 k-mesh, 21×21×21 k-mesh for the density of states): 10 s on 16 vCPUs (AMD EPYC)."]}}